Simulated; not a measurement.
{"formula": "LaMgMnSnO6", "space_group": "Pc", "property": "altermagnetism and spin splitting", "method": {"name": "r²SCAN+U (U = 1.7 eV on Mn)", "program": "dft", "known_error": "Its classing of a given order agreed with a second analysis for all 137 antiferromagnets in our tests, and r²SCAN overstated the largest splitting by 40% in the one metal that we set against photoemission (Yang et al., arXiv:2405.12575)."}, "notes": ["These values belong to the calculated collinear order, which may well not be the real one, and another order would have others.", "The remaining notes are on the crystal's structure and ground state.", "In our tests on oxides, the gap in r²SCAN with a U missed measured ones by 0.5 eV on average, and was about as often too wide as too narrow.", "r²SCAN+U can choose the wrong magnetic order, or give one to a crystal that really has none."], "values": {"is_altermagnet": true, "largest_spin_moment_within_a_sphere_μB": 3.29, "wave_type": "d", "mean_splitting_in_the_top_1_eV_of_filled_states_eV": 0.016, "mean_splitting_in_the_bottom_1_eV_of_empty_states_eV": 0.012, "largest_splitting_in_those_filled_states_eV": 0.086, "is_clearly_below_other_sorts_of_order": false, "best_other_order_less_best_altermagnet_meV_per_magnetic_atom": null}, "structure": {"cell": {"a": 5.31, "b": 5.493, "c": 9.609, "beta": 121.31}, "sites": [["Mg", "2a", 0, 0.1896, 0], ["La", "2a", 0.4451, 0.289, 0.4916], ["Mn", "2a", 0.2043, 0.2499, 0.7429], ["Sn", "2a", 0.7152, 0.2496, 0.2429], ["O", "2a", 0.0621, 0.0136, 0.308], ["O", "2a", 0.3404, 0.458, 0.1854], ["O", "2a", 0.4063, 0.0249, 0.6757], ["O", "2a", 0.6342, 0.2848, 1.0127], ["O", "2a", 0.8585, 0.1894, 0.4822], ["O", "2a", 0.9869, 0.4414, 0.8184]], "relaxed_in": "r²SCAN+U (U = 1.7 eV on Mn)", "starting_structure": "a guess, made by putting other elements into a known structure and scaling its cell"}, "ground_state": {"method": "r²SCAN+U", "program": "dft", "energy_above_hull_meV_per_atom": 127, "magnetic_order": "antiferromagnetic"}, "notes_on_the_results": {"notes": ["In the calculated order, spins are parallel out to 5.49 Å, and opposed in all of the Mn–Mn pairs at 5.53 Å and in all at 5.68 Å. The real crystal's pattern can be another.", "It is an altermagnet, of d-wave type. No translation or inversion takes one spin's atoms to the other's, but a glide reflection does. So the two spins' bands are split, with a sign that changes across two surfaces through Γ. Of the orders that were searched, the best that isn't an altermagnet came out no higher than it. That compares the best order of each sort on the structure and k-points of the search's rougher runs, and so leaves out what each gains by relaxing. An order that alternates from cell to cell is no altermagnet. For each of the 7 distinct ways to double the cell, the one that is most like this order was also run, with no atom moved from this order's own relaxed structure. The lowest of those, which alternates across the (010) planes, lies within 0.5 meV per Mn of it, which is too close to rank.", "The splittings leave out spin–orbit coupling, and are between each band and the same band of the other spin at its k-point. A mean splitting is over a mesh of 1,009 k-points that is skewed to keep off the planes where symmetry allows no splitting. The largest splitting found in the top 1 eV of the filled states is 0.086 eV, between −1.08 and −1.00 eV from the valence top, at a point near k = (0.17, 0.37, 0.16). Bands are paired in order of energy, which understates a splitting where they cross. Here k is in the reciprocal axes of the conventional cell."]}, "run_times": {"this_property": ["r²SCAN+U single point with band energies (20 atoms, 168 k-points, bands at 504 k-points, spin-polarised): 2.3 min on 16 vCPUs (AMD EPYC).", "r²SCAN+U single point, 8 runs (spin-polarised): from 25 s to 66 s (both of those: 40 atoms, 48 k-points) on 16 vCPUs (AMD EPYC), summing to 6.3 min.", "Together these used 2.3 vCPU-hours."]}}